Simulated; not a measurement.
{"formula": "HfNi4Ir", "space_group": "F-43m", "property": "plasma frequency and Fermi velocity", "method": {"name": "r²SCAN", "program": "The DFT code and BoltzTraP2 26.3.1", "known_error": "In our tests on 28 metals, its plasma frequencies missed the measured ones by 13% in the median and were mostly too high, most of all in the magnets Fe and FeSn, at 1.7 and 2.6 times the measured."}, "notes": ["BoltzTraP2 interpolated the bands from 104 irreducible k-points. The sums over the Fermi surface are at 300 K, without spin–orbit coupling. The plasma frequency is Drude's, unscreened. All electrons are taken to have one mean free path λ, which isn't calculated. Correlations that make electrons heavier are left out.", "These are the figures of the magnetic order that is given, and can change much with that order."], "caution": "The crystal's structure or ground state is in some doubt; see the notes after the results.", "structure": {"cell": {"a": 6.681}, "sites": [["Hf", "4a", 0, 0, 0], ["Ni", "16e", 0.6235, 0.6235, 0.6235], ["Ir", "4c", 0.25, 0.25, 0.25]], "relaxed_in": "r²SCAN", "starting_structure": "a calculated one from the Alexandria database"}, "values": {"plasma_frequency_eV": 2.97, "rms_fermi_velocity_1e5_m_per_s": 2.57, "resistivity_times_mean_free_path_1e-16_ohm_m2": 15.6, "spin_polarisation_of_current_percent": 11}, "ground_state": {"method": "r²SCAN", "program": "dft", "energy_above_hull_meV_per_atom": 1, "magnetic_order": "ferromagnetic"}, "notes_on_the_results": {"notes": ["The mean plasma frequency is 2.22 eV for the majority spin and 1.98 eV for the minority spin, which add in squares. In these sums the two spins have 0.21 and 0.42 states per eV and atom, with root-mean-square velocities of 3.31 and 2.10 × 10⁵ m/s. With one relaxation time, the current's spin polarisation is 11%, in favour of the majority spin.", "The remaining notes are on the crystal's structure and ground state.", "DFT often gives a metal weak moments that the real one lacks, so this one's may not be real."]}, "run_times": {"this_property": ["r²SCAN single point with band energies, 2 runs (6 atoms, 12×12×12 k-mesh, spin-polarised): 33 s (bands at 45 k-points) and 43 s (bands at 104 k-points) on 4 vCPUs (AMD EPYC).", "r²SCAN single point with band energies (6 atoms, 12×12×12 k-mesh, bands at 320 k-points, spin-polarised): 23 s on 16 vCPUs (AMD EPYC).", "BoltzTraP2, band interpolation and Boltzmann transport, 2 runs (6 atoms, 12 bands): 7 s (104 irreducible k-points) and 8 s (45 irreducible k-points) on 4 vCPUs (AMD EPYC).", "Together these used 12 vCPU-minutes."]}}